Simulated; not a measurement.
{"formula": "La3Ni4In7", "space_group": "C2/m", "property": "electric field gradients and quadrupole couplings", "method": {"name": "r²SCAN", "program": "our DFT code", "known_error": "In our tests on 74 crystals, 83 quadrupole couplings of various elements lay typically 10% from the measured ones, and within 25% four times in five, though small ones can be far off."}, "notes": ["The gradients are for atoms at rest. Vzz is the tensor's principal value of largest size. A coupling is the size of eQVzz/h, for the isotope's tabulated quadrupole moment Q (Stone, IAEA, INDC(NDS)-0833, 2021). A site's number counts its element's sites in the structure's order.", "Spin–orbit coupling is left out, which can move the gradients at and beside In. In our tests it moved some heavy elements' by next to nothing, and Bi's in Bi₂Se₃ by over half."], "caution": "Some of these results are doubtful; see the notes after them.", "structure": {"cell": {"a": 16.481, "b": 4.444, "c": 9.928, "beta": 123.39}, "sites": [["La", "2a", 0, 0, 0], ["La", "4i", 0.3102, 0, 0.2988], ["Ni", "4i", 0.1177, 0, 0.8421], ["Ni", "4i", 0.3339, 0, 0.7186], ["In", "2c", 0, 0, 0.5], ["In", "4i", 0.1642, 0, 0.4251], ["In", "4i", 0.3202, 0, 0.971], ["In", "4i", 0.4922, 0, 0.7189]], "relaxed_in": "r²SCAN", "starting_structure": "a calculated one from the Alexandria database"}, "values": {"sites": {"La1": {"Vzz_1e21_V_per_m2": -5.77, "asymmetry": 0.02, "isotope": "139La", "quadrupole_coupling_size_MHz": 28.8, "highest_NQR_line_MHz": 6.16}, "La2": {"Vzz_1e21_V_per_m2": 9.05, "asymmetry": 0.77, "isotope": "139La", "quadrupole_coupling_size_MHz": 45.1, "highest_NQR_line_MHz": 9.05}, "Ni1": {"Vzz_1e21_V_per_m2": 3.12, "asymmetry": 0.65, "isotope": "61Ni", "quadrupole_coupling_size_MHz": 12.2, "highest_NQR_line_MHz": 6.53}, "Ni2": {"Vzz_1e21_V_per_m2": 1.26, "asymmetry": 0.81, "isotope": "61Ni", "quadrupole_coupling_size_MHz": 4.95, "highest_NQR_line_MHz": 2.74}, "In1": {"Vzz_1e21_V_per_m2": -11.4, "asymmetry": 0.29, "Vzz_axis": "at 34° to its shortest bond (to Ni)", "isotope": "115In", "quadrupole_coupling_size_MHz": 212, "highest_NQR_line_MHz": 35.1}, "In2": {"Vzz_1e21_V_per_m2": 14.1, "asymmetry": 0.54, "Vzz_axis": "at 80° to its shortest bond (to Ni)", "isotope": "115In", "quadrupole_coupling_size_MHz": 263, "highest_NQR_line_MHz": 42.7}, "In3": {"Vzz_1e21_V_per_m2": 7.8, "asymmetry": 0.9, "Vzz_axis": "towards a neighbouring Ni", "isotope": "115In", "quadrupole_coupling_size_MHz": 146, "highest_NQR_line_MHz": 22.6}, "In4": {"Vzz_1e21_V_per_m2": -9.61, "asymmetry": 0.42, "Vzz_axis": "at 13° to its shortest bond (to Ni)", "isotope": "115In", "quadrupole_coupling_size_MHz": 179, "highest_NQR_line_MHz": 29.5}}}, "ground_state": {"method": "r²SCAN", "program": "our DFT code", "energy_above_hull_meV_per_atom": 43, "magnetic_order": "none"}, "notes_on_the_results": {"notes": ["By Löwdin's projections, In1's p orbital along the axis of Vzz holds 0.85 electrons, and the two across it 0.67 each on average; In2's p orbital along the axis of Vzz holds 0.62 electrons, and the two across it 0.80 each on average; In4's p orbital along the axis of Vzz holds 0.82 electrons, and the two across it 0.71 each on average. These counts move charge from anions to cations, so they compare only between sites with like neighbours, and to about 0.03 electron. In our tests an imbalance of under 0.2 electron followed the gradient poorly.", "The gradient at Ni1 and Ni2 is less sure than the known error says. In our repeats of gradients over 0.3 × 10²¹ V/m² that passed our other checks, our DFT code's and VASP's sizes differed by over a quarter at 17 of 48 sites of Ni and 12 of 44 of Ir, against 4% of all others.", "At La1, La2, Ni1 and Ni2, a coarser mesh of k-points may change the gradient by up to a quarter, or by 0.04 × 10²¹ V/m² where it is small.", "Where the asymmetry is near 1, Vzz's sign and axis say little."]}, "run_times": {"this_property": ["Our DFT code, r²SCAN single point with electric field gradients, 2 runs (14 atoms): 20 s (288 k-points) and 39 s (675 k-points) on 16 vCPUs (AMD EPYC).", "Our DFT code, r²SCAN single point (14 atoms, 288 k-points): 37 s on 16 vCPUs (Intel Xeon).", "Together these used 26 vCPU-minutes."]}}